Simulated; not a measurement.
{"material": "amorphous Ba₀.₆Zr₀.₄O₁.₄ on GaN", "family": "amorphous insulators on GaN and silicon carbide", "design": {"channel": "GaN", "host": "Ba", "guest": "Zr", "share": 0.4, "nitrogen": 0}, "what": "band alignment of amorphous Ba₀.₆Zr₀.₄O₁.₄ on GaN(0001)", "method": "The line-up is the mean of 10 stacks in r²SCAN, and the insulator's edges are the median of 6 vibrating cells in dielectric-dependent PBE0. All were quenched with the learned potential PET-MAD. The channel's edges are HSE06's, with spin–orbit coupling. The code is our DFT code, but for the channel's lattice and spin–orbit shift and the permittivity, which are VASP's. The interfaces are abrupt, with no interlayer. A stack has a gap if r²SCAN gives it over 0.3 eV at its one k-point. The others are averaged in, and the barriers are unsound if they are the majority. The optical permittivity is from r²SCAN in VASP.", "check_against_measurements": {"summary": "Barriers for holes were compared with 18 photoemission values from three groups, mostly of simple oxides on GaN. A change of insulator within one group's values was 0.63 eV off, against 1.03 eV for predicting no change, but among the metal oxides alone it was hardly better than predicting no change. Barriers for electrons failed the same check (1.6 eV off, no better than no change), and oxynitrides, the interface's own dipole and the other properties are unchecked.", "properties": {"barrier for holes": {"bar": "missed, with an error in a change of 0.63 eV, where 0.5 was allowed and predicting no change gives 1.03", "least_change_taken_as_resolved": "0.65 eV"}}, "failed": {"barrier for electrons": "an error in a change of 1.63 eV, against a bar of 0.50 and 1.60 for predicting no change"}}, "known_limit": "Against 12 measured cases on GaN and SiC, ten of this method's conduction edges were within about 0.8 eV, as often high as low. MgO's was about 3 eV too low, and that of an oxide of Al and Ti 1.5 eV too high. So a change in the barrier for electrons between insulators was no better than predicting none.", "caveats": ["By our own rule, a cell is partly crystallised if its cations' strongest Bragg peak is over half a perfect crystal's. Glassy ones have 0.15 to 0.4 of it, and some lie between.", "The hybrid's gaps of these glasses can miss those of real films by about 2 eV either way. Silica's is 9.9 eV against a measured 8.9 (Afanas'ev and Stesmans, 2000), and MgO's barriers on GaN are 2.3 eV for holes and 0.1 for electrons, against a measured 1.2 and 2.8 (Supardan and colleagues, 2019)."], "percent_of_stacks_with_a_gap": 100.0, "channel_gap_ev": 3.154, "values": {"electron_barrier_ev": 1.749, "hole_barrier_ev": 0.266, "insulator_gap_ev": 5.169, "density_g_cm3": 5.021, "optical_permittivity": 3.519}, "standard_errors_of_sampling": {"electron_barrier_ev": 0.182, "hole_barrier_ev": 0.126, "insulator_gap_ev": 0.15, "density_g_cm3": 0.04, "optical_permittivity": 0.037}, "partly_crystallised_but_counted_with_the_rest": {"stacks": "0 of 10", "cells_of_the_glass": "0 of 6"}, "definitions": "The barrier for holes is the channel's valence edge less the insulator's, and that for electrons is the insulator's conduction edge less the channel's. By our own rule, the glass's valence edge passes over one filled level for every 20 anions, which in oxides usually puts it 0.2 to 0.7 eV under the highest, and with nitrogen can put it further. Its conduction edge passes over up to as many empty levels that are spread over fewer than ten atoms.", "run_times": ["r²SCAN and HSE06 on the channel's crystal in our DFT code (4 atoms): 11 s on 16 vCPUs (Intel Xeon).", "melt, quench and vibrations of the glass with PET-MAD, 6 runs (96 atoms): 1,481 to 2,166 s each on 4 vCPUs (AMD EPYC).", "r²SCAN relaxation of the glass in our DFT code, 6 runs (96 atoms): 141 to 1,249 s each on 16 vCPUs (AMD EPYC, Intel Xeon).", "levels of the glass in our DFT code, once with HSE06 and twice with dielectric-dependent PBE0, 6 runs (96 atoms): 298 to 543 s each on 16 vCPUs (AMD EPYC, Intel Xeon).", "melt and quench of the insulator on the channel with PET-MAD, 10 runs (273 atoms): 632 to 1,555 s each on 16 vCPUs (AMD EPYC, Intel Xeon).", "r²SCAN relaxation of the stack in our DFT code, 10 runs (363 atoms): 518 to 1,378 s each on 16 vCPUs (AMD EPYC, Intel Xeon)."]}